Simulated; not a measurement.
{"formula": "Ca2IrPtAl4", "space_group": "Amm2", "property": "optical response and colour of a metal", "method": {"name": "r²SCAN", "program": "dft", "known_error": "In our tests on 21 metals, its reflectance near 633 nm missed the measured one by 4 percentage points in the median, but by 19 to 28 in copper, TiN and AuAl₂, and in an earlier test by 38 in VN."}, "notes": ["The spectrum is that of independent particles, without local fields or spin–orbit coupling. The free electrons' damping isn't calculated, but taken as 0.1 eV. The transitions between bands are smeared by 0.1 eV, and their lifetimes, which would smooth peaks and dips, are left out.", "A reflectance is a flat surface's at normal incidence, and the colour is that of its mirror reflection in daylight. They and ε are means over polarisations. The film is free-standing and has that mean ε, and the sunlight is AM1.5G. The sphere is far smaller than the wavelength, and a value for a range is a mean over photon energy.", "The lowest plasmon is taken as the first energy at which ε₁ rises through zero with an ε₂ under 2, or under 5 if that zero is sharp. The strongest peak of energy loss can lie far higher. Over 8 eV ε₁ often grazes zero, so the plasmon can be many eV wide, and another zero could have counted. Its energy hasn't been tested against measurement."], "structure": {"cell": {"a": 7.239, "b": 4.18, "c": 10.608}, "sites": [["Ca", "2a", 0, 0, 0], ["Ca", "2b", 0.5, 0, 0.1126], ["Ir", "2a", 0, 0, 0.2727], ["Pt", "2b", 0.5, 0, 0.8385], ["Al", "4c", 0.1884, 0, 0.7256], ["Al", "4c", 0.3055, 0, 0.3855]], "relaxed_in": "r²SCAN", "starting_structure": "a calculated one from the Open Quantum Materials Database"}, "values": {"unscreened_plasma_energy_of_free_electrons_eV": 4.44, "least_unscreened_plasma_energy_over_polarisations_eV": 3.05, "polarisation_of_plasmon_and_onset": "along b", "lowest_plasmon_eV": 14.62, "interband_onset_eV": null, "reflectance_percent": {"450 nm": 43, "550 nm": 48, "633 nm": 63, "650 nm": 64}, "permittivity_at_633_nm": {"ε1": -8.5, "ε2": 9.3}, "interband_ε2": {"0.5 eV": 52, "0.75 eV": 37, "1 eV": 24, "1.25 eV": 21, "1.5 eV": 21, "2 eV": 8.2, "3 eV": 9.5, "5 eV": 5.0}, "plasmonic_quality_−ε1/ε2_at_633_nm": 0.92, "colour_CIELAB": {"L*": 76, "a*": 9, "b*": 9, "C*": 13}, "sunlight_absorbed_by_an_opaque_piece_percent": 40, "daylight_through_a_10_nm_film_percent": 45, "width_of_hyperbolic_range_eV": 0.0, "absorption_of_a_small_sphere_in_water_um2_per_um3": {"400 to 700 nm": 25, "700 to 1350 nm": 5.9}, "mean_interband_ε2_from_800_to_2500_nm": 28}, "ground_state": {"method": "r²SCAN", "program": "dft", "energy_above_hull_meV_per_atom": 19, "magnetic_order": "none"}, "notes_on_the_results": {"notes": ["The free electrons' plasma energy is 4.44 eV (4.8 along a, 5.1 along b and 3.0 along c). The plasmon is given for light polarised along b, where the crystal conducts best. That polarisation's ε₁ first rises through zero at 3.67 eV, but with an ε₂ of 7.0 that is too damped to count as a plasmon. The lowest zero that is sharp, or has little loss, is the plasmon at 14.62 eV.", "Up to 8 eV, the mean ε₂ of the transitions between bands has a local peak of 9.5 at 3.0 eV. For light polarised along b, the ε₂ of the transitions between bands is already over 1 at 0.3 eV, the lowest energy that is looked at, so no onset is given. A clear window, in which it stays under 1 just above the plasmon, is looked for only where the plasmon lies under 5 eV.", "At 633 nm, by axis, ε is −8.9 + 9.2i along a, −16 + 9.2i along b and −0.67 + 9.6i along c. Depending on the polarisation, it reflects 66% along a, 80% along b and 43% along c, a contrast of 37 points.", "The absorption of a small sphere of it in water has no strong, clear peak between 0.5 and 5 eV, but rises to 75 μm² per μm³ by 5 eV. The sphere's plasmon needs ε₁ near −3.5 and a small ε₂.", "From 4.60 eV to 7.17 eV, ε₁ is negative for one polarisation and positive for another, and that is the widest of several such stretches. But to count as hyperbolic it has to be larger in size than ε₂ in both, and no such range is 0.05 eV wide. Within that stretch it comes nearest at 6.72 eV, where ε is −0.03 + 4.9i along a, −1.4 + 4.8i along b and 1.7 + 5.2i along c."]}, "run_times": {"this_property": ["r²SCAN single point with independent-particle optics (8 atoms, 384 k-points, 103 bands, k·p interpolation between the k-points): 2.1 min on 4 vCPUs (AMD EPYC)."]}}